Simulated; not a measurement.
{"formula": "K2EuMgSb2", "space_group": "Pmc2_1", "property": "band gap", "method": {"name": "HSE06, without phonons or spin–orbit coupling", "program": "our DFT code", "known_error": "In our tests on three rock-salt chalcogenides of divalent europium, HSE06's gap was 1 to 1.5 eV narrower than the measured one, and we have no test on its other compounds."}, "notes": ["With divalent europium this gap depends on the code: VASP's is usually about 0.3 eV narrower than our DFT code's.", "HSE06 with spin–orbit coupling isn't set up here for magnets.", "Spin–orbit coupling, which is left out, may change this gap.", "The remaining notes are on the crystal's structure and ground state.", "r²SCAN can make the volume of a compound of divalent Eu 5% too small.", "r²SCAN puts europium's filled 4f states too high, so the real gap may be much wider than r²SCAN's.", "The ground state's two gaps alone don't show whether spin–orbit coupling has inverted the bands.", "r²SCAN+rVV10 can choose the wrong magnetic order, or give one to a crystal that really has none."], "caution": "The crystal's structure or ground state is in some doubt; see the notes after the results.", "values": {"band_gap_eV": 1.0, "gap_type": "direct", "valence_top_at": "Γ", "conduction_bottom_at": "Γ", "least_direct_gap_eV": 1.0, "band_gap_with_spin_orbit_eV": null}, "structure": {"cell": {"a": 4.954, "b": 9.786, "c": 8.032}, "sites": [["K", "2a", 0, 0.1594, 0], ["K", "2b", 0.5, 0.0756, 0.304], ["Eu", "2a", 0, 0.4559, 0.3312], ["Mg", "2b", 0.5, 0.3263, 0.6747], ["Sb", "2a", 0, 0.1919, 0.581], ["Sb", "2b", 0.5, 0.3925, 0.0441]], "relaxed_in": "r²SCAN+rVV10", "starting_structure": "a calculated one, made by putting other elements into a structure from the Materials Project or the Crystallography Open Database and relaxing it with the learned potential PET-OMat"}, "ground_state": {"method": "r²SCAN+rVV10", "program": "our DFT code", "energy_above_hull_meV_per_atom": 1, "band_gap_eV": 0.17, "band_gap_with_spin_orbit_eV": 0.09, "magnetic_order": "ferromagnetic", "kind_of_order_is_decided_in_this_method": false}, "notes_on_the_results": {"notes": ["Both edges belong to the majority spin.", "The remaining notes are on the crystal's structure and ground state.", "The magnetic order is undecided, since the lowest states are too close to rank with confidence."]}, "run_times": {"this_property": ["Our DFT code, HSE06 single point with band energies (12 atoms, 45 k-points, bands at 9 k-points, spin-polarised): 2.2 min on 16 vCPUs (Intel Xeon)."]}}